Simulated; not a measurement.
{"formula": "BaAlSi", "space_group": "P-6m2", "property": "relaxed structure and formation energy", "method": {"name": "r²SCAN", "program": "dft", "known_error": "On alloys and other crystals with few anions or none in our tests, it missed measured formation enthalpies by 0.05 eV per atom and volumes by 1.5% on average. Its competing phases and elements may have used any of our builds. Put on one zero, their energies agreed within 0.13 meV per atom in nine of ten, but about one magnetic run in fifty ended in another state."}, "notes": ["A learned potential took the relaxation's first steps, and DFT finished it. No distortion of lower symmetry was looked for, except any that an order of spins or orbitals brings, so the crystal may be unstable against one.", "The hull is built from a list of measured and predicted phases of these elements, in the same method. Most of those were relaxed by a learned potential and then loosely by DFT, which in a few left the potential's cell as it was.", "The states at the Fermi level are averaged over about 0.1 eV.", "The formation energy is relative to bcc Ba, fcc Al and diamond Si.", "The relaxed crystal is itself among the listed phases, one from the Materials Project."], "caution": "Some of these results are doubtful; see the notes after them.", "values": {"formation_energy_eV_per_atom": -0.469, "energy_above_hull_meV_per_atom": 0, "cohesive_energy_eV_per_atom": 3.9, "band_gap_eV": 0.0, "states_at_fermi_level_per_eV_per_atom": 0.46, "unenhanced_sommerfeld_coefficient_mJ_per_K2_per_mol_of_atoms": 1.08, "density_g_per_cm3": 3.82, "volume_Å3_per_atom": 27.89, "magnetic_order": "none", "dimensions_of_bonding": 3, "is_polar": false, "nearest_neighbours_Å": {"Al–Si": 2.49, "Ba–Al": 3.6}, "neighbours": {"Ba": "6 Al at 3.60 Å, 6 Si at 3.60 Å and 6 Ba at 4.31 Å", "Al": "3 Si at 2.49 Å and 6 Ba at 3.60 Å", "Si": "3 Al at 2.49 Å and 6 Ba at 3.60 Å"}, "lowest_mixture_of_other_formulas": [{"formula": "Ba3Al4Si2", "space_group": "Cmcm", "share_of_atoms": 0.5, "formation_energy_eV_per_atom": -0.414, "structure_is_from": "our own calculations"}, {"formula": "Ba7Al4Si9", "space_group": "Fmm2", "share_of_atoms": 0.444, "formation_energy_eV_per_atom": -0.474, "structure_is_by_analogy": true}, {"formula": "BaAl2Si2", "space_group": "Pnma", "share_of_atoms": 0.056, "formation_energy_eV_per_atom": -0.369, "structure_is_from": "the Materials Project"}], "energy_above_that_mixture_meV_per_atom": -31}, "structure": {"cell": {"a": 4.308, "c": 5.206}, "sites": [["Ba", "1a", 0, 0, 0], ["Al", "1d", "1/3", "2/3", 0.5], ["Si", "1f", "2/3", "1/3", 0.5]], "relaxed_in": "r²SCAN", "before_relaxation": {"source": "a calculated one from the Materials Project", "space_group": "P-6m2", "cell": {"a": 4.308, "c": 5.226}, "sites": [["Ba", "1a", 0, 0, 0], ["Al", "1d", "1/3", "2/3", 0.5], ["Si", "1f", "2/3", "1/3", 0.5]]}}, "notes_on_the_results": {"notes": ["Another structure of this formula, one built by analogy with a form of CaAlSi, in space group P6_3/mmc, lies 1 meV per atom below the crystal, which counts as a tie, and has nearly the same volume.", "No lower state came from starting with parallel or opposed spins. The first, coarse run had moments, which died in the relaxation."]}, "run_times": {"relaxation_and_ground_state": ["The learned potential PET-MAD, first guess at the structure, which DFT may not use (3 atoms): 15 s on 4 vCPUs (AMD EPYC).", "r²SCAN single point, 8 runs: from 5 s (3 atoms, 448 k-points, light settings) to 12 s (6 atoms, 224 k-points, spin-polarised, light settings) on 4 vCPUs (AMD EPYC), summing to 65 s.", "r²SCAN relaxation (3 atoms, 567 k-points, spin-polarised, 4 steps): 14 s on 4 vCPUs (AMD EPYC).", "r²SCAN relaxation (3 atoms, 3,328 k-points, 4 steps): 8 s on 16 vCPUs (AMD EPYC).", "r²SCAN single point with band energies (3 atoms, 648 k-points, bands at 209 k-points): 10 s on 4 vCPUs (AMD EPYC).", "Together these used 9.1 vCPU-minutes."]}}